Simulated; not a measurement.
{"formula": "Cu2HgGeSeS3", "space_group": "Cm", "property": "electric field gradients and quadrupole couplings", "method": {"name": "r²SCAN", "program": "dft", "known_error": "These runs use's own PAW data, which differ from the ground state's."}, "notes": ["The gradients are for atoms at rest. Vzz is the tensor's principal value of largest size. A coupling is the size of eQVzz/h, for the isotope's tabulated quadrupole moment Q (Stone, IAEA, INDC(NDS)-0833, 2021). A site's number counts its element's sites in the structure's order.", "Spin–orbit coupling is left out, which can move the gradients at and beside Hg. In our tests it moved some heavy elements' by next to nothing, and Bi's in Bi₂Se₃ by over half.", "We haven't compared a gradient at Hg with measurement, so the known error doesn't cover it.", "The remaining notes are on the crystal's structure and ground state.", "The ground state's two gaps alone don't show whether spin–orbit coupling has inverted the bands.", "r²SCAN puts Cu's and Ag's filled d levels too high, so such a compound's gap is typically 0.6 to 1.1 eV too narrow, and can close."], "structure": {"cell": {"a": 7.894, "b": 7.878, "c": 6.595, "beta": 126.22}, "sites": [["Cu", "4b", 0, 0.2351, 0], ["Hg", "2a", 0.4913, 0, 0.4837], ["Ge", "2a", 0.9817, 0, 0.4805], ["Se", "2a", 0.355, 0, 0.7648], ["S", "2a", 0.894, 0, 0.7505], ["S", "4b", 0.3546, 0.2751, 0.2156]], "relaxed_in": "r²SCAN", "starting_structure": "a calculated one from the Open Quantum Materials Database"}, "values": {"sites": {"Cu": {"Vzz_1e21_V_per_m2": 1.66, "asymmetry": 0.4, "isotope": "63Cu", "quadrupole_coupling_size_MHz": 8.85, "highest_NQR_line_MHz": 4.54}, "Hg": {"Vzz_1e21_V_per_m2": 10.6, "asymmetry": 0.45, "Vzz_axis": "at 53° to its shortest bond (to S)", "isotope": "201Hg", "quadrupole_coupling_size_MHz": 99.1, "highest_NQR_line_MHz": 51.2}, "Ge": {"Vzz_1e21_V_per_m2": -1.12, "asymmetry": 0.21, "isotope": "73Ge", "quadrupole_coupling_size_MHz": 5.29, "highest_NQR_line_MHz": 0.878}, "Se": {"Vzz_1e21_V_per_m2": 25.9, "asymmetry": 0.71}, "S1": {"Vzz_1e21_V_per_m2": 11.1, "asymmetry": 0.67, "isotope": "33S", "quadrupole_coupling_size_MHz": 18.6, "highest_NQR_line_MHz": 9.97}, "S2": {"Vzz_1e21_V_per_m2": 11.3, "asymmetry": 0.36, "isotope": "33S", "quadrupole_coupling_size_MHz": 19.0, "highest_NQR_line_MHz": 9.71}}}, "ground_state": {"method": "r²SCAN", "program": "dft", "energy_above_hull_meV_per_atom": 24, "magnetic_order": "none"}, "run_times": {"this_property": ["r²SCAN single point with electric field gradients (8 atoms, 245 k-points): 50 s on 4 vCPUs (Intel Xeon)."]}}